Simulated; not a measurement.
{"property": "hyperfine couplings of a paramagnetic defect, as ESR and ENDOR would see them", "host": "zinc-blende GaAs", "formula": "GaAs", "defect": "Au on a site of Ga", "symbol": "Au_Ga", "charge": 0, "spin_S": "1", "method": "Every coupling is calculated by DFT, and not measured, in the plane-wave PAW program VASP 6.6.1 (a patched build), with the tensors as in Szász, Hornos, Marsman and Gali (Phys. Rev. B 88, 075202). Each is under its method's name: the screened hybrid HSE06; DD-PBE0, an unscreened hybrid with a share of 1/ε∞ = 0.086 of exact exchange (with ε∞ from r²SCAN in our DFT code); the meta-GGA r²SCAN; or the GGA PBEsol. With less exact exchange a trapped carrier tends to spread further. The cell has 216 sites, on r²SCAN's lattice from our DFT code, with one mean-value k-point, a cutoff of 400 eV and the PAW files As_GW, Au and Ga_GW. The starting structure and the spin came from an earlier search over sites, shapes and spins, in r²SCAN and HSE06 in our DFT code. HSE06 relaxed it at that spin, aiming at forces under 0.05 eV/Å. Each method was then made self-consistent at that one structure and spin, from HSE06's orbitals. To show the one k-point's error, which is probably smaller in the hybrids, PBEsol was also run on a 2×2×2 Monkhorst–Pack mesh. The contact term includes VASP's perturbative term for the core's polarisation at Au, which VASP finds with a GGA's potential in every method. It leaves out the frozen core's polarisation at As and Ga. No quadrupole coupling is given for Au and Ga, as the field gradient there depends too much on the PAW file or on spin–orbit coupling. No zero-field splitting is given, since this method can't give one for spins on heavier atoms or on separate anions. The calculation is scalar-relativistic, with no spin–orbit coupling, and so has no g shift and no orbital term. It has no vibrations either. Nuclear spins, moments and abundances are from EasySpin's table, after Stone (IAEA INDC(NDS)-0658 and 0650).", "lab_check": "For transition-metal guests' own nuclei, the method missed its check against 28 measured couplings: HSE06's median error in a coupling's size was 39%, with 8 within 30%. DD-PBE0's was 39%, r²SCAN's 51% and PBEsol's 48%. Even the 16 d³ and d⁵ ions of V to Fe, which have little orbital moment, were all too small in size in HSE06, by 30 to 57%. The 5 d⁷ and d⁸ ions of Co, Ni and Cu, whose orbital term is left out, were all too large, by 15 to 216%. For nuclei other than transition-metal guests' own, the method passed its check against 73 measured couplings of 45 centres: HSE06's median error in a coupling's size was 7%, with 65 within 30%. DD-PBE0's was 7%, r²SCAN's 10% and PBEsol's 19%. HSE06's median error in 16 measured quadrupole couplings' sizes was 8%, and 58 of 71 centres had the point group of their source's model. Signs weren't checked, and many of the measured values were read from abstracts or from others' tables. Another 8 measured centres have no finished calculation.", "known_error": "In tests in HSE06 on a few centres, the largest coupling of the atom with the most spin changed by up to 7% in a cell twice as large (5 centres, in SiC, AlN, Si₃N₄ and HfO₂), by up to 3% with a higher cutoff and finer grids (9 centres), and by under 1% when relaxed further (10). In the first two of those tests, weaker couplings changed by up to 11% and 6%. All of those were at the Γ point. For five more centres in smaller cells of InGaZnO₄, In₂O₃ and ZnO, three of them at a mean-value point, the higher cutoff and finer grids changed none by over 4%. In narrower gaps the spin reaches further, and the errors are larger: for Se⁺ in Si, in PBEsol, 512 sites on a mesh changed the nearest Si's coupling by about 20%, and a weaker one by over a factor of two. Each PAW file was tested on a few small radicals or free ions, against all-electron X2C in PySCF in the same functional, with the coupling's operator by our own code. Each isotope below has VASP's error in a for the worst test with s-like spin, and for the worst with pure p or d spin, whose a comes from polarisation alone, where there was such a test. Those errors are percentages of the all-electron HSE06 value, and a positive one lies on the side away from zero. With p or d spin, much of r²SCAN's and PBEsol's difference from HSE06 in a is this error in the core's treatment, so b and the atoms' spins compare the functionals more fairly. The field gradients weren't tested in that way. Quadrupole couplings of B, Zn, Ga, Ge and In may be somewhat off. Searching 47 defects again, with three times the random moves, found a state that was over 0.1 eV lower at 5 of their 154 stable charges (3%), all in oxides.", "definitions": "Couplings are for H = S·A·I, with the state's whole spin S, and include the sign of the isotope's magnetic moment. The isotropic part a is the contact term. The axial part b is half of the dipolar principal value of largest size, so an axial tensor has a + 2b along its axis and a − b across it. At g = 2, 28.0 MHz splits a line by 1 mT. Vzz is the electric field gradient's principal value of largest size, and η is |Vxx − Vyy|/|Vzz|. In the methods other than HSE06, b and Vzz are from the principal values whose axes lie nearest to HSE06's. An atom's spin is the net spin, in electrons, of all the space that is nearer to it than to any other atom, so a vacancy's is shared among its neighbours. The parts by angular momentum are those within its PAW sphere, which misses much of a diffuse orbital and can take in some of a neighbour's. Places are in Å from the defect's middle. They and the axes are in the Cartesian frame of the primitive cell below. A small v is a vacancy.", "notes": ["Another state, with S = 0, was relaxed too, and in HSE06 lies 0.07 eV above this one, which is too close to tell which is the ground state.", "In PBEsol the largest coupling of the atom with the most spin differs between the one k-point and the mesh by 27% of the larger, so the other methods' values may be rough too.", "Spin lies in the d shell of Au. Except in high-spin d⁵ and octahedral d³, the missing orbital term can change its couplings by up to a factor of three, or even their sign."], "structure_in_HSE06": {"in_words": "One Au lies on a 4-fold site of Ga, with 4 As at 2.47 to 2.53 Å.", "atoms_as_element_x_y_z_spin": ["Au 0.00 0.00 0.00 0.33", "As -1.42 1.43 -1.43 0.03", "As 1.52 1.34 1.50 0.27", "As -1.34 -1.51 1.51 0.27", "As 1.51 -1.51 -1.34 0.27"]}, "spin_on_all_atoms_by_element": {"HSE06": {"As": 1.44, "Au": 0.33, "Ga": 0.23}, "DD-PBE0": {"As": 1.43, "Au": 0.3, "Ga": 0.27}, "r²SCAN": {"As": 1.45, "Au": 0.32, "Ga": 0.24}, "PBEsol": {"As": 1.43, "Au": 0.27, "Ga": 0.31}, "PBEsol on the mesh": {"As": 1.43, "Au": 0.26, "Ga": 0.31}}, "isotopes": {"¹⁹⁷Au": {"I": "3/2", "γ/2π_MHz/T": 0.741, "Q_barn": 0.547, "natural_abundance_percent": 100.0, "tests_on_radicals": {"with pure d spin": {"all_electron_a_in_HSE06_MHz": -179, "VASP's_error_percent": {"HSE06": -9, "PBEsol": 14}}, "with s-like spin": {"all_electron_a_in_HSE06_MHz": 2786, "VASP's_error_percent": {"HSE06": 5, "r²SCAN": 8, "PBEsol": 12}}, "VASP's_error_in_b_in_HSE06_percent": 25}}, "⁷⁵As": {"I": "3/2", "γ/2π_MHz/T": 7.315, "Q_barn": 0.314, "natural_abundance_percent": 100.0, "tests_on_radicals": {"with s-like spin": {"all_electron_a_in_HSE06_MHz": 1127, "VASP's_error_percent": {"HSE06": 2, "r²SCAN": -3, "PBEsol": 3}}, "with pure p spin": {"all_electron_a_in_HSE06_MHz": -25.0, "VASP's_error_percent": {"HSE06": 43, "r²SCAN": 218, "PBEsol": -30}}, "VASP's_error_in_b_in_HSE06_percent": 1}}, "⁶⁹Ga": {"I": "3/2", "γ/2π_MHz/T": 10.248, "Q_barn": 0.171, "natural_abundance_percent": 60.108, "tests_on_radicals": {"with s-like spin": {"all_electron_a_in_HSE06_MHz": 1783, "VASP's_error_percent": {"HSE06": 1, "r²SCAN": -4, "PBEsol": 1}}, "with pure p spin": {"all_electron_a_in_HSE06_MHz": -310, "VASP's_error_percent": {"HSE06": 6, "r²SCAN": 39, "PBEsol": 2}}, "VASP's_error_in_b_in_HSE06_percent": 3}}}, "about_the_shells": "No symmetry was imposed on the runs. The approximate point group has those of the crystal's operations that keep the nearby atoms within 0.07 Å (0.2 Å in a flexible network, if its bonds match), and the main spins and their couplings within 15%, in HSE06 or on a mesh if one was run. Spins and tensors are averaged over it, since the supercell and its k-point often have less symmetry than the defect. Where they split like nuclei by more than that, the group found is too low. A shell is the nuclei of one element that lie about as far from the defect's middle and whose principal values match within about 5% of the largest, by symmetry or by chance. Its values are their mean, and its place, neighbours and axis are those of one of them. Only the defect's own atoms, those with the most spin and the most strongly coupled are given, and none that lies nearly as close to the defect's image in the next cell. The values are for one frozen structure, whose spin can be gathered on fewer atoms than ESR finds. A real centre that hops or tunnels between like distortions shows their average, and one on another of the host's sites may differ.", "approximate_point_group": "C3v", "shells": [{"nucleus": "¹⁹⁷Au", "count": 1, "role": "the defect's own and the one with the most spin in HSE06", "place_Å": "0.00 0.00 0.00", "neighbours": "4 As at 2.47 to 2.53 Å", "spin_on_each_atom": {"HSE06": 0.331, "DD-PBE0": 0.3, "r²SCAN": 0.316, "PBEsol": 0.266, "PBEsol on the mesh": 0.263}, "spin_in_its_sphere_in_HSE06": {"s": -0.008, "p": 0.078, "d": 0.19}, "isotropic_a_MHz": {"HSE06": -46.2, "DD-PBE0": -29.1, "r²SCAN": -36.5, "PBEsol": -15.8, "PBEsol on the mesh": -15.5}, "core's_part_of_a_in_HSE06_MHz": -15.7, "axial_b_MHz": {"HSE06": -6.06, "DD-PBE0": -5.27, "r²SCAN": -5.51, "PBEsol": -4.52, "PBEsol on the mesh": -1.31}, "principal_values_in_HSE06_MHz": [-58.4, -40.2, -40.2], "axis_of_b_in_HSE06": "0.58 -0.58 0.58"}, {"nucleus": "⁷⁵As", "count": 3, "caution": "Some of these results are doubtful; see the notes after them.", "place_Å": "1.51 -1.51 -1.34", "from_the_nearest_atom_with_the_most_spin_Å": 2.53, "neighbours": "3 Ga at 2.43 to 2.46 Å and 1 Au at 2.53 Å", "spin_on_each_atom": {"HSE06": 0.272, "DD-PBE0": 0.231, "r²SCAN": 0.242, "PBEsol": 0.195, "PBEsol on the mesh": 0.168}, "spin_in_its_sphere_in_HSE06": {"s": 0.008, "p": 0.146, "d": 0.001}, "isotropic_a_MHz": {"HSE06": 64.0, "DD-PBE0": 47.2, "r²SCAN": 62.8, "PBEsol": 44.7, "PBEsol on the mesh": 34.0}, "axial_b_MHz": {"HSE06": 44.1, "DD-PBE0": 36.1, "r²SCAN": 38.6, "PBEsol": 29.2, "PBEsol on the mesh": 22.5}, "principal_values_in_HSE06_MHz": [152, 25.0, 14.9], "axis_of_b_in_HSE06": "-0.52 0.52 0.68", "quadrupole_coupling_eQVzz/h_MHz": {"HSE06": 54.9, "DD-PBE0": 36.4, "r²SCAN": 39.2, "PBEsol": 22.4, "PBEsol on the mesh": 7.15}, "η_in_HSE06": 0.27, "notes_on_the_results": {"caution": ["Between the one k-point and the mesh, PBEsol differs by over a third in this shell's quadrupole coupling, so every method is rough there."]}}, {"nucleus": "⁷⁵As", "count": 1, "caution": "Some of these results are doubtful; see the notes after them.", "place_Å": "-1.42 1.43 -1.43", "from_the_nearest_atom_with_the_most_spin_Å": 2.47, "neighbours": "3 Ga at 2.42 to 2.43 Å and 1 Au at 2.47 Å", "spin_on_each_atom": {"HSE06": 0.028, "DD-PBE0": 0.033, "r²SCAN": 0.026, "PBEsol": 0.037, "PBEsol on the mesh": 0.103}, "spin_in_its_sphere_in_HSE06": {"s": -0.002, "p": 0.012, "d": 0.003}, "isotropic_a_MHz": {"HSE06": -23.8, "DD-PBE0": -16.9, "r²SCAN": -15.5, "PBEsol": -10.4, "PBEsol on the mesh": 5.85}, "axial_b_MHz": {"HSE06": -5.22, "DD-PBE0": -4.79, "r²SCAN": -5.56, "PBEsol": -4.27, "PBEsol on the mesh": 10.3}, "principal_values_in_HSE06_MHz": [-34.3, -18.6, -18.6], "axis_of_b_in_HSE06": "0.58 -0.58 0.58", "quadrupole_coupling_eQVzz/h_MHz": {"HSE06": -56.9, "DD-PBE0": -52.3, "r²SCAN": -51.6, "PBEsol": -46.4, "PBEsol on the mesh": -20.2}, "η_in_HSE06": 0.0, "notes_on_the_results": {"caution": ["Between the one k-point and the mesh, PBEsol differs by over a third in this shell's largest hyperfine coupling and quadrupole coupling, so every method is rough there."]}}, {"nucleus": "⁷⁵As", "count": 6, "caution": "Some of these results are doubtful; see the notes after them.", "place_Å": "4.30 -1.47 -4.20", "from_the_nearest_atom_with_the_most_spin_Å": 6.19, "neighbours": "4 Ga at 2.45 to 2.47 Å", "spin_on_each_atom": {"HSE06": 0.042, "DD-PBE0": 0.042, "r²SCAN": 0.042, "PBEsol": 0.041, "PBEsol on the mesh": 0.029}, "spin_in_its_sphere_in_HSE06": {"s": 0.001, "p": 0.025}, "isotropic_a_MHz": {"HSE06": 11.5, "DD-PBE0": 9.33, "r²SCAN": 14.0, "PBEsol": 10.2, "PBEsol on the mesh": 8.23}, "axial_b_MHz": {"HSE06": 8.42, "DD-PBE0": 8.2, "r²SCAN": 8.33, "PBEsol": 7.71, "PBEsol on the mesh": 5.32}, "principal_values_in_HSE06_MHz": [28.3, 3.29, 2.84], "axis_of_b_in_HSE06": "-0.64 0.35 0.68", "quadrupole_coupling_eQVzz/h_MHz": {"HSE06": 10.6, "DD-PBE0": 8.62, "r²SCAN": 8.58, "PBEsol": 6.38, "PBEsol on the mesh": 3.96}, "η_in_HSE06": 0.92, "notes_on_the_results": {"caution": ["Between the one k-point and the mesh, PBEsol differs by over a third in this shell's quadrupole coupling, so every method is rough there."]}}, {"nucleus": "⁶⁹Ga", "count": 3, "caution": "Some of these results are doubtful; see the notes after them.", "place_Å": "2.91 -2.91 0.06", "from_the_nearest_atom_with_the_most_spin_Å": 4.12, "neighbours": "4 As at 2.43 to 2.45 Å", "spin_on_each_atom": {"HSE06": 0.001, "DD-PBE0": 0.003, "r²SCAN": 0.001, "PBEsol": 0.004, "PBEsol on the mesh": 0.011}, "spin_in_its_sphere_in_HSE06": {"s": -0.003, "p": -0.004, "d": 0.005}, "isotropic_a_MHz": {"HSE06": -18.4, "DD-PBE0": -14.3, "r²SCAN": -13.6, "PBEsol": -10.8, "PBEsol on the mesh": -4.28}, "axial_b_MHz": {"HSE06": -0.33, "DD-PBE0": -0.32, "r²SCAN": -0.39, "PBEsol": -0.31, "PBEsol on the mesh": -0.6}, "principal_values_in_HSE06_MHz": [-19.1, -18.1, -18.1], "axis_of_b_in_HSE06": "0.18 -0.18 0.97", "notes_on_the_results": {"caution": ["Between the one k-point and the mesh, PBEsol differs by over a third in this shell's largest hyperfine coupling, so every method is rough there."]}}, {"nucleus": "⁶⁹Ga", "count": 3, "caution": "Some of these results are doubtful; see the notes after them.", "place_Å": "-2.81 2.81 0.01", "from_the_nearest_atom_with_the_most_spin_Å": 3.97, "neighbours": "4 As at 2.43 to 2.46 Å", "spin_on_each_atom": {"HSE06": 0.012, "DD-PBE0": 0.013, "r²SCAN": 0.013, "PBEsol": 0.013, "PBEsol on the mesh": 0.013}, "spin_in_its_sphere_in_HSE06": {"s": 0.002, "p": 0.01, "d": 0.002}, "isotropic_a_MHz": {"HSE06": 11.2, "DD-PBE0": 11.0, "r²SCAN": 13.6, "PBEsol": 12.2, "PBEsol on the mesh": 3.71}, "axial_b_MHz": {"HSE06": 2.38, "DD-PBE0": 2.3, "r²SCAN": 2.47, "PBEsol": 2.11, "PBEsol on the mesh": 1.76}, "principal_values_in_HSE06_MHz": [15.9, 8.85, 8.72], "axis_of_b_in_HSE06": "-0.53 0.53 0.66", "notes_on_the_results": {"caution": ["Between the one k-point and the mesh, PBEsol differs by over a third in this shell's largest hyperfine coupling, so every method is rough there."]}}, {"nucleus": "⁷⁵As", "count": 3, "place_Å": "4.32 1.36 4.32", "from_the_nearest_atom_with_the_most_spin_Å": 6.26, "neighbours": "4 Ga at 2.45 Å", "spin_on_each_atom": {"HSE06": 0.021, "DD-PBE0": 0.022, "r²SCAN": 0.022, "PBEsol": 0.021, "PBEsol on the mesh": 0.026}, "spin_in_its_sphere_in_HSE06": {"s": 0.001, "p": 0.013}, "isotropic_a_MHz": {"HSE06": 6.06, "DD-PBE0": 4.79, "r²SCAN": 7.43, "PBEsol": 4.92, "PBEsol on the mesh": 4.88}, "axial_b_MHz": {"HSE06": 4.33, "DD-PBE0": 4.28, "r²SCAN": 4.36, "PBEsol": 4.05, "PBEsol on the mesh": 4.74}, "principal_values_in_HSE06_MHz": [14.7, 1.87, 1.58], "axis_of_b_in_HSE06": "0.60 0.53 0.60", "quadrupole_coupling_eQVzz/h_MHz": {"HSE06": -3.34, "DD-PBE0": -3.29, "r²SCAN": -2.86, "PBEsol": -3.17, "PBEsol on the mesh": -1.1}, "η_in_HSE06": 0.68}, {"nucleus": "⁶⁹Ga", "count": 6, "place_Å": "2.87 2.77 0.04", "from_the_nearest_atom_with_the_most_spin_Å": 3.99, "neighbours": "4 As at 2.45 to 2.47 Å", "spin_on_each_atom": {"HSE06": 0.018, "DD-PBE0": 0.019, "r²SCAN": 0.017, "PBEsol": 0.02, "PBEsol on the mesh": 0.016}, "spin_in_its_sphere_in_HSE06": {"s": -0.001, "p": 0.009, "d": 0.008}, "isotropic_a_MHz": {"HSE06": -8.09, "DD-PBE0": -3.09, "r²SCAN": -2.37, "PBEsol": 2.76, "PBEsol on the mesh": 2.11}, "axial_b_MHz": {"HSE06": 2.9, "DD-PBE0": 2.68, "r²SCAN": 2.63, "PBEsol": 2.42, "PBEsol on the mesh": 1.83}, "principal_values_in_HSE06_MHz": [-11.4, -10.6, -2.3], "axis_of_b_in_HSE06": "0.61 0.59 -0.53"}], "agreement_between_methods": {"about": "Each is against HSE06. The overlap is 1 − Σ|s − s′|/Σ(|s| + |s′|) over all atoms, and is 1 where their spins are the same. The counts and the mean are over the shells above that have a principal value of 5 MHz or more in HSE06, and the mean is of the changes' sizes, in the principal value whose axis lies nearest to that of HSE06's largest.", "DD-PBE0": {"overlap_of_the_atoms'_spins": 0.92, "shells_with_the_same_sign_of_a": "8 of 8", "same_strongest_shell": true, "mean_change_in_the_largest_principal_value_percent": 21}, "r²SCAN": {"overlap_of_the_atoms'_spins": 0.94, "shells_with_the_same_sign_of_a": "8 of 8", "same_strongest_shell": true, "mean_change_in_the_largest_principal_value_percent": 20}, "PBEsol": {"overlap_of_the_atoms'_spins": 0.85, "shells_with_the_same_sign_of_a": "7 of 8", "same_strongest_shell": true, "mean_change_in_the_largest_principal_value_percent": 38}}, "host_crystal": {"space_group": "F-43m", "primitive_cell_Å": ["2.8340 -2.8341 0.0000", "-2.8340 0.0000 -2.8340", "2.8340 2.8341 0.0000"], "supercell_matrix": [[3, 6, 3], [3, 0, 3], [3, 0, -3]], "nearest_image_Å": 17}, "run_times": ["a rough start in PBEsol or PBEsol+U, an HSE06 relaxation, and the couplings in HSE06 and then in the three other methods, and in PBEsol on a mesh, in VASP (216 atoms): 13,462 s on 32 vCPUs (Intel Xeon).", "a rough start in PBEsol or PBEsol+U and an HSE06 relaxation of the other state, in VASP (216 atoms): 9,368 s on 32 vCPUs (AMD EPYC)."]}